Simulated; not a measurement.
{"formula": "Y3Pd12Sb", "space_group": "P4/mmm", "property": "Bader charges", "method": {"name": "r²SCAN, with Bader's analysis of the density", "program": "our DFT code", "known_error": "In our tests on over 100 crystals, our DFT code's and VASP's mean charges of an element differed by 0.01 e in the median, and by about 0.3 e at most, in perchlorates, where our DFT code's match a calculation with all the electrons."}, "notes": ["Sites are numbered by element in the order of the structure's list, and are given only where an element's atoms differ by 0.05 e or more.", "A Bader charge is not an oxidation state: in a salt it's usually smaller, and in an alloy it also counts how the atoms share the space.", "Our own script averages the atoms' charges, and gives any maximum of the density on a bond between two like atoms of a non-metal or metalloid to those atoms.", "Electrons between the atoms, as in an electride, count as an atom's unless the density has a maximum there.", "The values leave out spin–orbit coupling."], "structure": {"cell": {"a": 4.087, "c": 16.209}, "sites": [["Y", "1a", 0, 0, 0], ["Y", "2g", 0, 0, 0.2505], ["Pd", "1c", 0.5, 0.5, 0], ["Pd", "1d", 0.5, 0.5, 0.5], ["Pd", "2h", 0.5, 0.5, 0.256], ["Pd", "4i", 0, 0.5, 0.1267], ["Pd", "4i", 0, 0.5, 0.3816], ["Sb", "1b", 0, 0, 0.5]], "relaxed_in": "r²SCAN", "starting_structure": "a calculated one from the Alexandria database"}, "values": {"mean_charges_e": {"Y": 1.74, "Pd": -0.49, "Sb": 0.68}, "charges_of_unlike_sites_e": {"Pd1": -0.59, "Pd2": -0.2, "Pd3": -0.58, "Pd4": -0.59, "Pd5": -0.39}, "mean_basin_volumes_Å3": {"Y": 13.2, "Pd": 17.9, "Sb": 17.0}}, "ground_state": {"method": "r²SCAN", "program": "our DFT code", "energy_above_hull_meV_per_atom": 10, "magnetic_order": "none"}, "run_times": {"this_property": ["Our DFT code, r²SCAN single point with Bader charges (16 atoms, 768 k-points): 29 s on 16 vCPUs (AMD EPYC)."]}}